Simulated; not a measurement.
{"material": "amorphous BaO on GaP", "family": "amorphous insulators on silicon, germanium and other cubic channels", "design": {"channel": "GaP", "host": "Ba", "guest": null, "share": 0.5, "nitrogen": 0}, "what": "one periodic stack of partly crystallised BaO and GaP(001), with two interfaces", "formula": "Ba51Ga48O63P40", "method": "A stack is periodic, with two abrupt interfaces on GaP(001), and has no native oxide, interlayer, hydrogen or fixed charge. Both of the channel's faces end in Ga. The insulator has just enough extra anions to take the electrons of the faces' cut bonds. The insulator was melted and quenched between the faces by the learned potential PET-MAD, with every mass set to 25 u, under restraints that keep the channel whole, its back bonds free of anions, the anions apart and the film unpolarised. Then r²SCAN relaxed it for up to about eight steps at one k-point, with the channel's inner planes held, and lined up the two sides by the potentials at their atoms. The insulator's edges are medians over 6 cells of the glass alone, which PET-MAD quenched and r²SCAN relaxed. They are from PBE0 with 1/ε∞ of exact exchange, in one snapshot of PET-MAD's zero-point and 300 K vibrations. The channel's edges are HSE06's at r²SCAN's lattice, with the valence edge raised as spin–orbit coupling raises r²SCAN's. The code is our DFT code, but for the channel's lattice and spin–orbit shift and the glass's ε∞, which are VASP's.", "check_against_measurements": {"summary": "This method failed its check, against internal photoemission from one group on 12 channels and photoemission from seven groups on silicon. Between channels, a change in the insulator's conduction edge over the channel's valence edge was 0.68 eV off (root mean square), where 0.5 was allowed and predicting no change gives 0.70. A change of insulator was 0.69 eV off for electrons, against 0.64, and 0.87 for holes, against 0.92. Without silica, both were about twice as far off as predicting no change. Against internal photoemission, the conduction edges of insulators other than silica lay 0.5 eV too low on silicon, on average, and 0.5 eV too high on germanium. Barriers for holes were 0.7 eV too high on average, and Al₂O₃'s and HfO₂'s on silicon 0.9 to 2.3 eV too high. Nine of the alloy channels weren't compared, SiGe among them. The channel's gap, which the barrier for electrons subtracts, is unchecked, as are the density, the permittivity and the bonds.", "properties": {}}, "caveats": ["The potential feels no long-range field, and it sets where the ions near the interface end up, and so the interface's dipole. Melting eight pairs again in r²SCAN moved their mean barriers by up to 0.7 eV, and the standard errors leave that out.", "A stack has a gap if r²SCAN gives it over 0.3 eV at its one k-point. The others are averaged in, and the mean is unsound if they are the majority.", "By our own rule, a cell is partly crystallised if its cations' strongest Bragg peak is over half a perfect crystal's. Glassy ones have 0.15 to 0.4 of it, and some lie between.", "The hybrid's gaps of these glasses can miss those of real films by about 2 eV either way. Silica's is 9.9 eV against a measured 8.9 (Afanas'ev and Stesmans, 2000)."], "this_stack": {"electron_barrier_ev": 0.194, "hole_barrier_ev": 1.266, "r2scan_gap_at_one_k_point_ev": 1.392}, "mean_of_all_stacks": {"electron_barrier_ev": 0.164, "hole_barrier_ev": 1.295, "percent_with_a_gap": 100.0}, "partly_crystallised": true, "strongest_bragg_peak_of_the_cations": 0.532, "mean_atom_of_the_channel_faces": {"bonds_to_insulator_anions": 1.938, "bonds_to_insulator_cations": 0.0, "bonds_along_the_face": 0.0, "share_with_under_four_bonds": 0.062}, "largest_force_left_ev_angstrom": 0.082, "quench_ps": 14.1, "structure_from_learned_potential": {"lattice_angstrom": [[10.9, 0.0, 0.0], [0.0, 10.9, 0.0], [0.0, 0.0, 38.869]], "sites_fractional": [["Ga", 0.9965, 0.9986, 0.3452], ["Ga", 0.2207, 0.2155, 0.3552], ["Ga", 0.9899, 0.4905, 0.3499], ["Ga", 0.2609, 0.7736, 0.3536], ["Ga", 0.496, 0.9869, 0.3517], ["Ga", 0.7701, 0.2562, 0.3535], ["Ga", 0.5027, 0.498, 0.3444], ["Ga", 0.7808, 0.7839, 0.3559], ["P", 0.1277, 0.3688, 0.3177], ["P", 0.3745, 0.1252, 0.3187], ["P", 0.1292, 0.8729, 0.3144], ["P", 0.3694, 0.6288, 0.3171], ["P", 0.6291, 0.3661, 0.3157], ["P", 0.8696, 0.1271, 0.314], ["P", 0.632, 0.8732, 0.3175], ["P", 0.8779, 0.6351, 0.318], ["Ga", 0.0008, 0.2516, 0.2805], ["Ga", 0.2528, 0.0019, 0.2807], ["Ga", 0.0011, 0.7497, 0.2804], ["Ga", 0.248, 0.4968, 0.2811], ["Ga", 0.4961, 0.2477, 0.2808], ["Ga", 0.747, 0.9988, 0.2803], ["Ga", 0.5034, 0.7515, 0.2812], ["Ga", 0.7538, 0.5042, 0.2817], ["P", 0.125, 0.125, 0.2454], ["P", 0.375, 0.375, 0.2454], ["P", 0.125, 0.625, 0.2454], ["P", 0.375, 0.875, 0.2454], ["P", 0.625, 0.125, 0.2454], ["P", 0.875, 0.375, 0.2454], ["P", 0.625, 0.625, 0.2454], ["P", 0.875, 0.875, 0.2454], ["Ga", 0.0, 0.0, 0.2103], ["Ga", 0.25, 0.25, 0.2103], ["Ga", 0.0, 0.5, 0.2103], ["Ga", 0.25, 0.75, 0.2103], ["Ga", 0.5, 0.0, 0.2103], ["Ga", 0.75, 0.25, 0.2103], ["Ga", 0.5, 0.5, 0.2103], ["Ga", 0.75, 0.75, 0.2103], ["P", 0.125, 0.375, 0.1753], ["P", 0.375, 0.125, 0.1753], ["P", 0.125, 0.875, 0.1753], ["P", 0.375, 0.625, 0.1753], ["P", 0.625, 0.375, 0.1753], ["P", 0.875, 0.125, 0.1753], ["P", 0.625, 0.875, 0.1753], ["P", 0.875, 0.625, 0.1753], ["Ga", 0.0, 0.25, 0.1402], ["Ga", 0.25, 0.0, 0.1402], ["Ga", 0.0, 0.75, 0.1402], ["Ga", 0.25, 0.5, 0.1402], ["Ga", 0.5, 0.25, 0.1402], ["Ga", 0.75, 0.0, 0.1402], ["Ga", 0.5, 0.75, 0.1402], ["Ga", 0.75, 0.5, 0.1402], ["P", 0.125, 0.125, 0.1052], ["P", 0.375, 0.375, 0.1052], ["P", 0.125, 0.625, 0.1052], ["P", 0.375, 0.875, 0.1052], ["P", 0.625, 0.125, 0.1052], ["P", 0.875, 0.375, 0.1052], ["P", 0.625, 0.625, 0.1052], ["P", 0.875, 0.875, 0.1052], ["Ga", 0.9979, 0.001, 0.071], ["Ga", 0.2499, 0.2524, 0.0715], ["Ga", 0.9986, 0.4985, 0.0711], ["Ga", 0.2496, 0.7528, 0.0716], ["Ga", 0.5014, 0.0056, 0.0687], ["Ga", 0.7453, 0.2507, 0.0679], ["Ga", 0.5042, 0.5038, 0.0679], ["Ga", 0.7468, 0.7473, 0.0687], ["P", 0.1252, 0.3755, 0.0374], ["P", 0.3743, 0.1406, 0.0344], ["P", 0.125, 0.8766, 0.0375], ["P", 0.3743, 0.6398, 0.0351], ["P", 0.6275, 0.3796, 0.029], ["P", 0.8769, 0.12, 0.0341], ["P", 0.6259, 0.8785, 0.0322], ["P", 0.8742, 0.6128, 0.0341], ["Ga", 0.018, 0.2387, 0.0024], ["Ga", 0.2359, 0.0186, 0.0048], ["Ga", 0.012, 0.7366, 0.0053], ["Ga", 0.2366, 0.5163, 0.0052], ["Ga", 0.455, 0.2941, 0.9964], ["Ga", 0.7889, 0.9653, 0.999], ["Ga", 0.4644, 0.7922, 0.9987], ["Ga", 0.7959, 0.4671, 0.9933], ["O", 0.3472, 0.4206, 0.98], ["O", 0.4725, 0.5363, 0.7096], ["Ba", 0.0599, 0.8335, 0.6876], ["Ba", 0.526, 0.826, 0.4232], ["O", 0.6812, 0.8909, 0.4749], ["O", 0.3617, 0.9378, 0.4685], ["Ba", 0.5413, 0.7364, 0.5853], ["Ba", 0.0423, 0.4718, 0.5043], ["Ba", 0.7386, 0.2408, 0.9359], ["Ba", 0.9736, 0.7139, 0.4235], ["Ba", 0.5747, 0.2635, 0.7438], ["O", 0.6613, 0.097, 0.7125], ["Ba", 0.7545, 0.2944, 0.5076], ["O", 0.7487, 0.2212, 0.3992], ["O", 0.3933, 0.9093, 0.5623], ["O", 0.3466, 0.9122, 0.9814], ["O", 0.755, 0.5187, 0.9493], ["O", 0.378, 0.6208, 0.8904], ["O", 0.6174, 0.2378, 0.8799], ["Ba", 0.4464, 0.8078, 0.8569], ["O", 0.3748, 0.3787, 0.824], ["Ba", 0.8112, 0.011, 0.4313], ["O", 0.5338, 0.2096, 0.637], ["Ba", 0.6414, 0.3792, 0.6028], ["Ba", 0.5092, 0.2443, 0.4131], ["Ba", 0.2395, 0.5082, 0.5916], ["Ba", 0.116, 0.9218, 0.8514], ["O", 0.5149, 0.7387, 0.9565], ["Ba", 0.029, 0.2343, 0.5833], ["O", 0.1608, 0.5539, 0.7756], ["O", 0.9152, 0.6604, 0.7114], ["O", 0.3794, 0.8802, 0.3695], ["O", 0.044, 0.7668, 0.9033], ["Ba", 0.9798, 0.6937, 0.7703], ["Ba", 0.5016, 0.5066, 0.9358], ["Ba", 0.2132, 0.964, 0.4196], ["O", 0.9173, 0.3481, 0.9766], ["O", 0.2007, 0.7399, 0.3964], ["O", 0.564, 0.0243, 0.3936], ["Ba", 0.3871, 0.1373, 0.59], ["Ba", 0.4907, 0.0217, 0.9334], ["Ba", 0.2104, 0.3247, 0.7666], ["O", 0.2433, 0.5318, 0.4743], ["O", 0.2991, 0.8313, 0.7188], ["O", 0.4511, 0.5259, 0.62], ["O", 0.4616, 0.6156, 0.531], ["Ba", 0.6728, 0.6588, 0.4988], ["O", 0.0462, 0.0153, 0.5531], ["Ba", 0.4356, 0.0042, 0.6873], ["Ba", 0.5188, 0.0035, 0.5122], ["O", 0.797, 0.5021, 0.6433], ["O", 0.8722, 0.3889, 0.56], ["Ba", 0.7315, 0.4848, 0.4176], ["O", 0.8993, 0.8981, 0.3731], ["O", 0.0945, 0.3986, 0.8763], ["O", 0.2661, 0.2669, 0.3981], ["O", 0.957, 0.231, 0.4748], ["Ba", 0.7186, 0.034, 0.6537], ["Ba", 0.3518, 0.6609, 0.7593], ["O", 0.7511, 0.7251, 0.556], ["Ba", 0.8834, 0.1023, 0.7394], ["O", 0.089, 0.6793, 0.5458], ["O", 0.7465, 0.0135, 0.9554], ["O", 0.024, 0.9174, 0.4606], ["Ba", 0.716, 0.0596, 0.8491], ["Ba", 0.2726, 0.516, 0.4116], ["Ba", 0.7327, 0.7745, 0.9321], ["O", 0.9359, 0.0293, 0.6753], ["O", 0.197, 0.3041, 0.5451], ["O", 0.1241, 0.6249, 0.9808], ["O", 0.7323, 0.7231, 0.3975], ["Ba", 0.0055, 0.5243, 0.9261], ["Ba", 0.2817, 0.7368, 0.506], ["Ba", 0.1304, 0.11, 0.5002], ["O", 0.8637, 0.3902, 0.364], ["O", 0.9025, 0.842, 0.9815], ["O", 0.1474, 0.6663, 0.638], ["Ba", 0.9273, 0.8485, 0.5207], ["O", 0.5171, 0.2478, 0.9552], ["O", 0.0944, 0.1061, 0.371], ["O", 0.0318, 0.2789, 0.7261], ["O", 0.5505, 0.2244, 0.5448], ["O", 0.5837, 0.8266, 0.6551], ["O", 0.5055, 0.484, 0.3897], ["O", 0.302, 0.9594, 0.8905], ["O", 0.9248, 0.0888, 0.877], ["Ba", 0.2257, 0.5522, 0.8431], ["O", 0.5925, 0.3743, 0.4651], ["O", 0.1634, 0.3403, 0.6347], ["O", 0.0443, 0.512, 0.3941], ["O", 0.6222, 0.9004, 0.8873], ["O", 0.3534, 0.1944, 0.7246], ["Ba", 0.1792, 0.8702, 0.5919], ["Ba", 0.1323, 0.1581, 0.6755], ["Ba", 0.3949, 0.3639, 0.6695], ["Ba", 0.0043, 0.286, 0.413], ["Ba", 0.5997, 0.387, 0.8348], ["Ba", 0.231, 0.9868, 0.7675], ["O", 0.2738, 0.8139, 0.8113], ["Ba", 0.2583, 0.7601, 0.933], ["Ba", 0.4119, 0.4033, 0.5092], ["O", 0.1203, 0.1187, 0.9803], ["Ba", 0.2925, 0.2296, 0.8673], ["Ba", 0.6892, 0.6412, 0.6845], ["O", 0.7089, 0.2348, 0.7984], ["O", 0.263, 0.9997, 0.6415], ["O", 0.1599, 0.1526, 0.8199], ["Ba", 0.3699, 0.7007, 0.6646], ["Ba", 0.9037, 0.5977, 0.5886], ["O", 0.0224, 0.9128, 0.7553], ["Ba", 0.9959, 0.9888, 0.9327], ["Ba", 0.9701, 0.262, 0.8381], ["O", 0.8637, 0.5693, 0.47], ["Ba", 0.9972, 0.4737, 0.6788]]}, "structure_after_r2scan": {"lattice_angstrom": [[10.9, 0.0, 0.0], [0.0, 10.9, 0.0], [0.0, 0.0, 38.869]], "sites_fractional": [["Ga", 0.9986, 0.997, 0.3447], ["Ga", 0.2222, 0.2133, 0.3549], ["Ga", 0.9908, 0.4875, 0.3502], ["Ga", 0.2633, 0.7694, 0.3529], ["Ga", 0.4965, 0.9848, 0.3523], ["Ga", 0.7695, 0.2569, 0.3529], ["Ga", 0.5051, 0.5004, 0.3451], ["Ga", 0.7804, 0.781, 0.3545], ["P", 0.1281, 0.3671, 0.3174], ["P", 0.3762, 0.1237, 0.3186], ["P", 0.1308, 0.8711, 0.3139], ["P", 0.3708, 0.6269, 0.3164], ["P", 0.6283, 0.3667, 0.3156], ["P", 0.8706, 0.1264, 0.3138], ["P", 0.6317, 0.8736, 0.3169], ["P", 0.8801, 0.6331, 0.3175], ["Ga", 0.0007, 0.2511, 0.2805], ["Ga", 0.2536, 0.0016, 0.2808], ["Ga", 0.0012, 0.7496, 0.2801], ["Ga", 0.2476, 0.4957, 0.2811], ["Ga", 0.4958, 0.2476, 0.2809], ["Ga", 0.7474, 0.999, 0.2801], ["Ga", 0.5033, 0.7514, 0.2812], ["Ga", 0.7541, 0.5039, 0.2818], ["P", 0.125, 0.125, 0.2454], ["P", 0.375, 0.375, 0.2454], ["P", 0.125, 0.625, 0.2454], ["P", 0.375, 0.875, 0.2454], ["P", 0.625, 0.125, 0.2454], ["P", 0.875, 0.375, 0.2454], ["P", 0.625, 0.625, 0.2454], ["P", 0.875, 0.875, 0.2454], ["Ga", 0.0, 0.0, 0.2103], ["Ga", 0.25, 0.25, 0.2103], ["Ga", 0.0, 0.5, 0.2103], ["Ga", 0.25, 0.75, 0.2103], ["Ga", 0.5, 0.0, 0.2103], ["Ga", 0.75, 0.25, 0.2103], ["Ga", 0.5, 0.5, 0.2103], ["Ga", 0.75, 0.75, 0.2103], ["P", 0.125, 0.375, 0.1753], ["P", 0.375, 0.125, 0.1753], ["P", 0.125, 0.875, 0.1753], ["P", 0.375, 0.625, 0.1753], ["P", 0.625, 0.375, 0.1753], ["P", 0.875, 0.125, 0.1753], ["P", 0.625, 0.875, 0.1753], ["P", 0.875, 0.625, 0.1753], ["Ga", 0.0, 0.25, 0.1402], ["Ga", 0.25, 0.0, 0.1402], ["Ga", 0.0, 0.75, 0.1402], ["Ga", 0.25, 0.5, 0.1402], ["Ga", 0.5, 0.25, 0.1402], ["Ga", 0.75, 0.0, 0.1402], ["Ga", 0.5, 0.75, 0.1402], ["Ga", 0.75, 0.5, 0.1402], ["P", 0.125, 0.125, 0.1052], ["P", 0.375, 0.375, 0.1052], ["P", 0.125, 0.625, 0.1052], ["P", 0.375, 0.875, 0.1052], ["P", 0.625, 0.125, 0.1052], ["P", 0.875, 0.375, 0.1052], ["P", 0.625, 0.625, 0.1052], ["P", 0.875, 0.875, 0.1052], ["Ga", 0.998, 0.0001, 0.0708], ["Ga", 0.25, 0.2523, 0.0714], ["Ga", 0.9977, 0.4983, 0.071], ["Ga", 0.2493, 0.753, 0.0715], ["Ga", 0.5014, 0.0048, 0.0686], ["Ga", 0.7452, 0.2502, 0.0678], ["Ga", 0.5039, 0.504, 0.0678], ["Ga", 0.7461, 0.7466, 0.0683], ["P", 0.1235, 0.3742, 0.0372], ["P", 0.3737, 0.1389, 0.0343], ["P", 0.1246, 0.8758, 0.0368], ["P", 0.3733, 0.6395, 0.0349], ["P", 0.6256, 0.378, 0.0293], ["P", 0.875, 0.1183, 0.034], ["P", 0.6233, 0.8764, 0.0317], ["P", 0.8718, 0.6107, 0.0337], ["Ga", 0.0156, 0.2374, 0.002], ["Ga", 0.235, 0.0193, 0.0036], ["Ga", 0.01, 0.7346, 0.0047], ["Ga", 0.2347, 0.5153, 0.0049], ["Ga", 0.4548, 0.291, 0.9962], ["Ga", 0.786, 0.964, 0.9984], ["Ga", 0.4592, 0.7932, 0.9976], ["Ga", 0.7915, 0.4634, 0.9927], ["O", 0.3446, 0.4163, 0.9804], ["O", 0.4528, 0.5136, 0.7075], ["Ba", 0.0381, 0.8032, 0.6855], ["Ba", 0.5206, 0.8107, 0.4225], ["O", 0.6763, 0.8776, 0.4736], ["O", 0.3615, 0.9241, 0.4675], ["Ba", 0.5324, 0.7218, 0.5844], ["Ba", 0.0325, 0.4657, 0.5023], ["Ba", 0.7377, 0.2353, 0.9353], ["Ba", 0.975, 0.7138, 0.4216], ["Ba", 0.5518, 0.2298, 0.7442], ["O", 0.6405, 0.0685, 0.7121], ["Ba", 0.7502, 0.2775, 0.5067], ["O", 0.748, 0.2185, 0.3984], ["O", 0.3827, 0.8901, 0.5596], ["O", 0.3446, 0.9143, 0.9796], ["O", 0.7488, 0.5132, 0.9486], ["O", 0.3588, 0.6092, 0.8894], ["O", 0.6064, 0.1921, 0.881], ["Ba", 0.4242, 0.7976, 0.8562], ["O", 0.3551, 0.3434, 0.8245], ["Ba", 0.7979, 0.999, 0.4269], ["O", 0.5282, 0.1902, 0.6348], ["Ba", 0.6291, 0.3612, 0.5993], ["Ba", 0.5112, 0.2421, 0.4129], ["Ba", 0.2252, 0.4897, 0.5895], ["Ba", 0.0891, 0.8946, 0.8493], ["O", 0.5044, 0.7324, 0.9558], ["Ba", 0.0192, 0.222, 0.5814], ["O", 0.1434, 0.5245, 0.7737], ["O", 0.894, 0.6329, 0.7096], ["O", 0.3792, 0.8778, 0.3686], ["O", 0.03, 0.7568, 0.904], ["Ba", 0.9589, 0.6596, 0.7682], ["Ba", 0.4924, 0.5041, 0.9361], ["Ba", 0.214, 0.9601, 0.4189], ["O", 0.9131, 0.3447, 0.9763], ["O", 0.2045, 0.7343, 0.3956], ["O", 0.5634, 0.0184, 0.3946], ["Ba", 0.3747, 0.1214, 0.5871], ["Ba", 0.4903, 0.0235, 0.9296], ["Ba", 0.1899, 0.2934, 0.7646], ["O", 0.2402, 0.5197, 0.4746], ["O", 0.271, 0.8043, 0.7158], ["O", 0.4344, 0.5022, 0.6189], ["O", 0.4583, 0.5975, 0.531], ["Ba", 0.6671, 0.6444, 0.4983], ["O", 0.0339, 0.0056, 0.5509], ["Ba", 0.4147, 0.9769, 0.685], ["Ba", 0.5175, 0.9882, 0.5114], ["O", 0.7844, 0.4813, 0.6402], ["O", 0.869, 0.3826, 0.5565], ["Ba", 0.7349, 0.4843, 0.4175], ["O", 0.8993, 0.895, 0.3712], ["O", 0.0645, 0.386, 0.8728], ["O", 0.2698, 0.2645, 0.3975], ["O", 0.9636, 0.2397, 0.4753], ["Ba", 0.6999, 0.0135, 0.6521], ["Ba", 0.3312, 0.6352, 0.7563], ["O", 0.7434, 0.7172, 0.5552], ["Ba", 0.865, 0.0721, 0.7373], ["O", 0.0834, 0.6709, 0.5448], ["O", 0.7422, 0.0103, 0.9546], ["O", 0.0205, 0.9177, 0.4583], ["Ba", 0.7111, 0.0281, 0.848], ["Ba", 0.2712, 0.5107, 0.4116], ["Ba", 0.7261, 0.7664, 0.9337], ["O", 0.9193, 0.0041, 0.6741], ["O", 0.2034, 0.2807, 0.5474], ["O", 0.1219, 0.6223, 0.9803], ["O", 0.7316, 0.7233, 0.3961], ["Ba", 0.9984, 0.5184, 0.9254], ["Ba", 0.2804, 0.7262, 0.5062], ["Ba", 0.1269, 0.1008, 0.4996], ["O", 0.8628, 0.3899, 0.3637], ["O", 0.8995, 0.8404, 0.9815], ["O", 0.1297, 0.6591, 0.6346], ["Ba", 0.9182, 0.8364, 0.5171], ["O", 0.5176, 0.2463, 0.9549], ["O", 0.097, 0.1037, 0.3703], ["O", 0.0113, 0.2522, 0.7238], ["O", 0.5517, 0.2112, 0.5428], ["O", 0.5635, 0.8038, 0.6534], ["O", 0.5072, 0.4904, 0.3903], ["O", 0.2785, 0.9516, 0.8877], ["O", 0.9206, 0.0673, 0.8751], ["Ba", 0.2147, 0.5259, 0.8408], ["O", 0.5949, 0.373, 0.4648], ["O", 0.1446, 0.3279, 0.6348], ["O", 0.044, 0.5068, 0.3944], ["O", 0.6143, 0.8745, 0.8857], ["O", 0.3316, 0.165, 0.7226], ["Ba", 0.165, 0.8557, 0.5899], ["Ba", 0.1147, 0.1357, 0.6731], ["Ba", 0.382, 0.3361, 0.6671], ["Ba", 0.0041, 0.2784, 0.413], ["Ba", 0.5742, 0.348, 0.8376], ["Ba", 0.2067, 0.9566, 0.7659], ["O", 0.2604, 0.7853, 0.8092], ["Ba", 0.2501, 0.7569, 0.9326], ["Ba", 0.407, 0.3883, 0.5085], ["O", 0.1179, 0.1185, 0.9796], ["Ba", 0.2529, 0.1962, 0.8663], ["Ba", 0.6714, 0.6137, 0.6819], ["O", 0.6913, 0.2128, 0.7994], ["O", 0.255, 0.9973, 0.6373], ["O", 0.1304, 0.1272, 0.8159], ["Ba", 0.3538, 0.6724, 0.662], ["Ba", 0.8979, 0.5892, 0.5878], ["O", 0.9968, 0.8801, 0.7568], ["Ba", 0.9933, 0.9823, 0.9324], ["Ba", 0.944, 0.2431, 0.8344], ["O", 0.865, 0.5779, 0.4684], ["Ba", 0.9786, 0.4442, 0.6771]]}, "definitions": "The barrier for holes is the channel's valence edge less the insulator's, and that for electrons is the insulator's conduction edge less the channel's. By our own rule, the glass's valence edge passes over one filled level for every 20 anions, which in oxides usually puts it 0.2 to 0.7 eV under the highest, and with nitrogen can put it further. Its conduction edge passes over up to as many empty levels that are spread over fewer than ten atoms.", "run_times": ["r²SCAN and HSE06 on the channel's crystal in our DFT code (8 atoms): 15 s on 16 vCPUs (AMD EPYC).", "melt, quench and vibrations of the glass with PET-MAD, 6 runs (88 atoms): 935 to 1,506 s each on 4 vCPUs (AMD EPYC).", "r²SCAN relaxation of the glass in our DFT code, 6 runs (88 atoms): 201 to 2,735 s each on 16 vCPUs (AMD EPYC, Intel Xeon).", "levels of the glass in our DFT code, once with HSE06 and twice with dielectric-dependent PBE0, 6 runs (88 atoms): 299 to 526 s each on 16 vCPUs (AMD EPYC, Intel Xeon).", "melt and quench of the insulator on the channel with PET-MAD, 10 runs (202 atoms): 414 to 1,475 s each on 16 vCPUs (AMD EPYC, Intel Xeon).", "r²SCAN relaxation of the stack in our DFT code, 10 runs (202 atoms): 231 to 744 s each on 16 vCPUs (AMD EPYC, Intel Xeon)."]}